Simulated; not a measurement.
{"material": "amorphous SiO₂/largely crystalline HfO₂ with an oxide layer of 75% In and 25% Ta", "family": "dipole layers between amorphous silica and largely crystalline hafnia", "design": {"dopant": "Ta", "codopant": "In", "share": 75}, "added_cations_1e14_per_cm2": {"In": 5.44, "Ta": 1.81}, "method": "Learned potentials made this structure. NEP89 quenched the two films, and PET-MAD relaxed them, and then, with every mass set to 25 u, melted the middle of the stack at 5000 K, held it at 3200 K for 4.5 ps, cooled it to 1400 K in 9 ps and then to 100 K, and relaxed it. r²SCAN at 500 eV (PAW, Γ point, dipole correction) then relaxed it for up to 12 steps, towards 0.12 eV/Å. Atoms tagged 0 stayed where the potentials put them, and those tagged 2 moved as one body. The undoped stacks' and crystalline oxides' values were calculated beforehand in the DFT code, with the same PAW files. A threshold shift is the vacuum step of a blank, which is the same stack with a layer of HfO₂, less this stack's.", "check_against_measurements": "This method missed its check: for six elements, differences between mean shifts were 0.32 V off, where 0.25 was allowed and predicting no change gives 0.44. That supports a large change's direction, and not its size. The other quantities are unchecked. No measured shift was compared for In.", "limits": "There is no silicon channel, gate metal or fixed charge, and the layer was put at the interface by hand. The potentials have no explicit long-range electrostatics. PET-MAD's energies favour large dipoles more than r²SCAN's do, so it probably exaggerates differences between layers. The slab's free faces can set its gap. The melt's height is fixed by an assumed volume for each oxide, which the added thickness mostly repeats.", "note": "This is one small glass. Its step scatters from glass to glass by 0.6 to 1.2 V, depending on the layer, so only the mean of many is a prediction. A state's shares are as the DFT code divides it among the atoms, and another division would give other shares.", "zero_of_the_shifts": "The blank only adds HfO₂ to HfO₂, which should shift nothing, yet its vacuum step lies 0.26 ± 0.05 V from that of the stack with no layer, for an unknown cause. So the zero of these shifts is unsure by about that much, and those from the blank were mostly more negative than the measured ones. This layer's mean shift is negative from the blank and positive from the stack with no layer, so the calculation doesn't show which way it moves a threshold.", "threshold_shift_of_all_cells_V": {"mean": -0.159, "standard_error": 0.066, "cells": 127, "mean_from_the_stack_with_no_layer": 0.106}, "r2SCAN": {"vacuum_step_hafnia_less_silica_eV": -0.064, "slab_gap_eV": 1.465, "highest_filled_state_shares": {"O": 0.96, "Si": 0.0, "Hf": 0.04, "Ta": 0.0, "In": 0.0}, "lowest_empty_state_shares": {"O": 0.5, "Si": 0.03, "Hf": 0.01, "Ta": 0.01, "In": 0.45}, "threshold_shift_V": -1.576, "largest_force_left_eV_per_angstrom": 0.069, "dopants": {"In": {"effective_coordination_number": 4.27, "oxygen_bond_angstrom": 2.112, "share_of_its_oxygens_on_Si": 0.43, "share_of_its_oxygens_on_Hf": 0.57}, "Ta": {"effective_coordination_number": 5.07, "oxygen_bond_angstrom": 1.94, "share_of_its_oxygens_on_Si": 0.09, "share_of_its_oxygens_on_Hf": 0.91}}, "Si_O_Si_bridges": 42, "oxygens_on_one_Si": 12, "O_O_bonds": 0}, "HSE06_on_that_structure": {"vacuum_step_hafnia_less_silica_eV": -0.062, "slab_gap_eV": 2.442}, "structure_from_the_learned_potentials": {"cell_angstrom": [10.5, 10.5, 29.0], "elements": "O O Si O Si O Si O O O O Si O Si O O Si O O O O O O Si O O O O Si O O O Si Si Si O O Si O O Si O Si O O Si Si O O Si O Si Si O Si Si O O O O O O O O O O O Si O O Si Si O O Hf Hf O O O Hf Hf O O O O Hf Hf O Hf O Hf Hf O O O O O O O Hf Hf O O O O O O O O O Hf Hf O O O Hf Hf O O Hf O Hf O O O O Hf O Hf Hf O Hf Hf O O O O O Hf O Hf O O O O O Ta In O O O In O O In O In Ta O O O O O In O In", "tags": "0000110011101101010100000011000010000101101100111010111101000110010010101112212211121221222121112122111121111221121212222122211122211222121212211111111111111111111111", "positions_angstrom": [[2.664, 7.051, 7.346], [5.564, 3.476, 7.817], [6.219, 0.589, 6.847], [2.446, 10.055, 8.757], [4.216, 3.999, 11.554], [6.003, 0.667, 10.473], [6.163, 3.412, 6.317], [1.375, 8.033, 5.313], [5.374, 8.044, 11.73], [6.89, 6.491, 10.059], [9.555, 1.164, 14.836], [8.824, 4.387, 7.135], [5.019, 5.42, 11.898], [3.802, 1.54, 13.55], [7.292, 1.156, 7.959], [0.528, 5.623, 10.734], [5.41, 6.345, 5.823], [3.956, 7.084, 9.697], [6.736, 7.254, 5.514], [0.218, 10.367, 9.939], [0.376, 8.959, 7.564], [8.032, 5.595, 7.815], [9.531, 3.603, 8.375], [0.558, 3.048, 8.397], [3.46, 4.846, 8.396], [6.916, 9.828, 6.113], [4.248, 2.903, 12.703], [7.207, 1.073, 13.49], [0.179, 8.973, 5.966], [4.008, 6.889, 5.129], [3.392, 2.081, 8.417], [5.607, 4.732, 5.499], [1.236, 4.233, 11.075], [7.649, 8.38, 6.305], [3.836, 6.4, 8.273], [9.908, 4.815, 5.994], [5.872, 1.86, 5.85], [9.373, 0.294, 10.688], [5.21, 6.528, 7.422], [1.282, 8.036, 10.016], [10.061, 3.923, 13.541], [7.77, 8.082, 7.915], [6.158, 6.636, 11.479], [9.363, 7.108, 9.574], [9.162, 8.438, 5.667], [3.307, 0.58, 7.795], [7.963, 6.812, 8.861], [9.58, 0.414, 12.292], [0.708, 3.654, 12.452], [0.934, 4.253, 5.889], [2.766, 4.665, 11.334], [4.21, 3.451, 8.681], [7.328, 0.761, 9.589], [4.226, 0.114, 12.943], [1.034, 9.35, 8.993], [8.761, 1.338, 13.368], [0.987, 2.714, 5.267], [4.773, 3.417, 10.194], [1.383, 4.032, 7.418], [1.86, 5.415, 5.255], [4.829, 0.07, 7.543], [1.119, 3.121, 9.908], [8.624, 1.656, 10.157], [2.594, 0.757, 6.34], [7.766, 3.491, 6.335], [8.86, 2.949, 13.102], [0.278, 0.039, 5.46], [2.464, 6.873, 5.726], [3.1, 7.141, 13.49], [0.528, 1.597, 7.649], [0.02, 7.143, 10.66], [1.073, 1.298, 6.119], [4.55, 1.787, 14.983], [4.571, 4.466, 17.812], [8.836, 5.335, 19.758], [2.445, 8.718, 23.45], [0.974, 8.722, 22.057], [7.2, 4.597, 18.983], [8.945, 8.73, 21.849], [2.446, 1.717, 23.45], [9.154, 8.748, 19.77], [7.516, 9.647, 19.032], [7.276, 8.931, 13.852], [1.299, 10.47, 23.871], [10.173, 0.034, 20.17], [2.446, 5.215, 23.448], [10.362, 3.468, 22.334], [4.213, 1.531, 17.85], [7.699, 5.22, 23.434], [3.744, 6.967, 23.82], [5.108, 6.969, 22.344], [3.503, 1.568, 19.792], [3.742, 10.468, 23.825], [9.944, 3.605, 20.183], [6.619, 6.842, 17.123], [1.797, 2.448, 19.405], [8.945, 1.719, 21.852], [9.711, 5.632, 17.918], [0.977, 5.217, 22.051], [5.106, 10.469, 22.347], [3.936, 5.105, 19.684], [7.349, 0.046, 16.413], [5.177, 0.278, 20.005], [2.075, 10.165, 15.779], [3.691, 8.723, 21.864], [5.39, 9.239, 17.427], [10.332, 6.974, 20.122], [4.603, 3.31, 20.24], [8.144, 9.835, 10.152], [6.221, 8.72, 22.051], [5.11, 3.468, 22.344], [6.549, 4.841, 17.179], [2.477, 10.294, 19.194], [6.223, 1.717, 22.058], [8.601, 7.285, 15.489], [10.364, 6.969, 22.333], [0.982, 6.724, 18.125], [8.996, 6.972, 23.802], [6.553, 10.467, 23.869], [7.698, 8.72, 23.436], [8.949, 5.221, 21.849], [1.116, 1.706, 15.428], [1.298, 3.469, 23.871], [8.994, 10.472, 23.812], [3.695, 1.716, 21.864], [2.468, 8.094, 17.305], [10.414, 1.866, 19.321], [4.891, 6.796, 20.109], [7.7, 1.718, 23.44], [10.36, 10.472, 22.337], [3.743, 3.464, 23.82], [6.877, 8.593, 15.842], [6.071, 0.424, 18.183], [6.223, 5.22, 22.05], [6.554, 3.472, 23.865], [1.301, 6.966, 23.865], [8.892, 1.989, 17.984], [8.994, 3.47, 23.805], [9.668, 5.56, 15.859], [3.695, 5.215, 21.864], [8.114, 1.968, 16.267], [0.977, 1.72, 22.055], [6.555, 6.971, 23.864], [2.173, 5.558, 19.073], [0.059, 8.698, 18.154], [2.459, 2.952, 16.277], [4.292, 2.932, 16.478], [8.692, 7.451, 13.384], [2.199, 1.597, 13.798], [0.956, 6.28, 16.173], [9.628, 5.463, 13.738], [5.05, 6.092, 14.092], [10.142, 7.834, 12.037], [5.194, 4.524, 15.392], [3.071, 8.391, 15.261], [7.021, 6.323, 12.813], [6.154, 10.138, 12.356], [1.571, 9.807, 17.711], [0.672, 0.996, 17.367], [7.839, 7.155, 19.814], [8.122, 4.122, 16.077], [6.306, 2.455, 17.031], [0.111, 3.567, 15.05], [6.106, 7.918, 18.954], [5.091, 7.912, 15.095], [3.269, 7.562, 11.493]]}, "structure_after_r2SCAN": {"cell_angstrom": [10.5, 10.5, 29.0], "elements": "O O Si O Si O Si O O O O Si O Si O O Si O O O O O O Si O O O O Si O O O Si Si Si O O Si O O Si O Si O O Si Si O O Si O Si Si O Si Si O O O O O O O O O O O Si O O Si Si O O Hf Hf O O O Hf Hf O O O O Hf Hf O Hf O Hf Hf O O O O O O O Hf Hf O O O O O O O O O Hf Hf O O O Hf Hf O O Hf O Hf O O O O Hf O Hf Hf O Hf Hf O O O O O Hf O Hf O O O O O Ta In O O O In O O In O In Ta O O O O O In O In", "tags": "0000110011101101010100000011000010000101101100111010111101000110010010101112212211121221222121112122111121111221121212222122211122211222121212211111111111111111111111", "positions_angstrom": [[2.664, 7.051, 7.346], [5.564, 3.476, 7.817], [6.219, 0.589, 6.847], [2.446, 10.055, 8.757], [4.254, 4.081, 11.519], [6.008, 0.736, 10.439], [6.163, 3.412, 6.317], [1.375, 8.033, 5.313], [5.413, 8.117, 11.672], [6.941, 6.519, 10.062], [9.611, 1.313, 14.756], [8.824, 4.387, 7.135], [5.066, 5.489, 11.865], [3.832, 1.619, 13.507], [7.292, 1.156, 7.959], [0.527, 5.658, 10.734], [5.41, 6.345, 5.823], [3.974, 7.119, 9.67], [6.736, 7.254, 5.514], [0.219, 10.372, 9.907], [0.376, 8.959, 7.564], [8.032, 5.595, 7.815], [9.531, 3.603, 8.375], [0.558, 3.048, 8.397], [3.46, 4.846, 8.396], [6.916, 9.828, 6.113], [4.228, 3.001, 12.671], [7.279, 1.215, 13.344], [0.179, 8.973, 5.966], [4.008, 6.889, 5.129], [3.392, 2.081, 8.417], [5.607, 4.732, 5.499], [1.29, 4.294, 11.054], [7.649, 8.38, 6.305], [3.836, 6.4, 8.273], [9.908, 4.815, 5.994], [5.872, 1.86, 5.85], [9.397, 0.323, 10.674], [5.21, 6.528, 7.422], [1.316, 8.047, 9.996], [10.143, 4.049, 13.495], [7.77, 8.082, 7.915], [6.197, 6.703, 11.471], [9.42, 7.115, 9.498], [9.162, 8.438, 5.667], [3.307, 0.58, 7.795], [7.992, 6.816, 8.855], [9.668, 0.506, 12.253], [0.853, 3.755, 12.477], [0.934, 4.253, 5.889], [2.82, 4.768, 11.227], [4.21, 3.451, 8.681], [7.345, 0.789, 9.587], [4.261, 0.204, 12.881], [1.041, 9.349, 8.985], [8.835, 1.47, 13.288], [0.987, 2.714, 5.267], [4.802, 3.444, 10.179], [1.383, 4.032, 7.418], [1.86, 5.415, 5.255], [4.829, 0.07, 7.543], [1.126, 3.158, 9.906], [8.656, 1.678, 10.113], [2.594, 0.757, 6.34], [7.766, 3.491, 6.335], [8.97, 3.074, 12.988], [0.278, 0.039, 5.46], [2.464, 6.873, 5.726], [3.127, 7.23, 13.44], [0.528, 1.597, 7.649], [0.034, 7.175, 10.626], [1.073, 1.298, 6.119], [4.605, 1.88, 14.918], [4.627, 4.619, 17.705], [8.906, 5.478, 19.655], [2.511, 8.868, 23.337], [1.041, 8.87, 21.943], [7.272, 4.734, 18.881], [9.012, 8.879, 21.736], [2.513, 1.866, 23.336], [9.228, 8.904, 19.667], [7.602, 9.81, 18.915], [7.296, 9.063, 13.787], [1.365, 10.619, 23.758], [10.256, 0.176, 20.051], [2.512, 5.364, 23.334], [10.429, 3.617, 22.221], [4.278, 1.683, 17.751], [7.766, 5.369, 23.321], [3.81, 7.116, 23.707], [5.175, 7.118, 22.231], [3.573, 1.726, 19.698], [3.809, 10.617, 23.712], [10.022, 3.768, 20.072], [6.662, 7.0, 17.039], [1.876, 2.601, 19.293], [9.012, 1.868, 21.739], [9.826, 5.727, 17.817], [1.044, 5.366, 21.938], [5.173, 10.618, 22.234], [4.003, 5.26, 19.595], [7.417, 0.22, 16.308], [5.252, 0.418, 19.895], [2.11, 10.287, 15.727], [3.758, 8.872, 21.751], [5.466, 9.409, 17.324], [10.408, 7.119, 19.999], [4.677, 3.46, 20.119], [8.144, 9.869, 10.18], [6.287, 8.869, 21.938], [5.176, 3.617, 22.231], [6.6, 4.996, 17.096], [2.551, 10.44, 19.14], [6.29, 1.866, 21.944], [8.669, 7.442, 15.438], [10.431, 7.118, 22.22], [1.05, 6.874, 18.054], [9.062, 7.121, 23.689], [6.619, 10.616, 23.756], [7.764, 8.869, 23.323], [9.015, 5.37, 21.736], [1.18, 1.821, 15.379], [1.365, 3.618, 23.758], [9.061, 10.621, 23.699], [3.761, 1.865, 21.75], [2.554, 8.25, 17.275], [10.489, 2.027, 19.25], [4.966, 6.939, 20.003], [7.767, 1.867, 23.327], [10.427, 10.621, 22.224], [3.81, 3.613, 23.707], [6.911, 8.763, 15.792], [6.152, 0.594, 18.087], [6.29, 5.369, 21.937], [6.62, 3.621, 23.752], [1.368, 7.115, 23.752], [8.978, 2.156, 17.892], [9.06, 3.62, 23.692], [9.758, 5.714, 15.784], [3.761, 5.364, 21.75], [8.189, 2.156, 16.185], [1.043, 1.869, 21.942], [6.621, 7.12, 23.75], [2.247, 5.699, 18.967], [0.114, 8.838, 18.05], [2.525, 3.105, 16.155], [4.356, 3.074, 16.388], [8.717, 7.573, 13.351], [2.229, 1.647, 13.74], [1.027, 6.503, 16.058], [9.702, 5.59, 13.646], [5.098, 6.238, 14.07], [10.121, 7.935, 11.952], [5.263, 4.636, 15.291], [3.072, 8.484, 15.222], [7.049, 6.424, 12.816], [6.188, 10.233, 12.326], [1.63, 9.953, 17.669], [0.75, 1.15, 17.306], [7.924, 7.304, 19.666], [8.171, 4.301, 15.979], [6.376, 2.621, 16.935], [0.149, 3.705, 15.019], [6.17, 8.1, 18.887], [5.105, 8.064, 15.036], [3.316, 7.624, 11.461]]}, "run_times": ["melt and quench of 2 cells with the learned potential PET-MAD, 64 runs (166 atoms): 2,047 to 6,101 s each on 4 vCPUs (AMD EPYC, Intel Xeon).", "r²SCAN relaxation, 128 runs (166 atoms): 127 to 1,337 s each on 16 vCPUs (AMD EPYC, Intel Xeon).", "HSE06 single point, 4 runs (166 atoms): 655 to 1,292 s each on 16 vCPUs (AMD EPYC, Intel Xeon)."]}